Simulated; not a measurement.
{"formula": "Ca2PdCu4Ge3", "space_group": "P-4m2", "property": "relaxed structure and formation energy", "method": {"name": "r²SCAN", "program": "dft", "known_error": "On alloys and other crystals with few anions or none in our tests, it missed measured formation enthalpies by 0.05 eV per atom and volumes by 1.5% on average. Its competing phases and elements may have used any of our builds. Put on one zero, their energies agreed within 0.13 meV per atom in nine of ten, but about one magnetic run in fifty ended in another state."}, "notes": ["A learned potential took the relaxation's first steps, and DFT finished it. No distortion of lower symmetry was looked for, except any that an order of spins or orbitals brings, so the crystal may be unstable against one.", "The hull is built from a list of measured and predicted phases of these elements, in the same method. Most of those were relaxed by a learned potential and then loosely by DFT, which in a few left the potential's cell as it was.", "In our tests the cohesive energies of 22 transition metals missed by 0.4 eV per atom on average, and a compound carries its elements' errors in proportion.", "The states at the Fermi level are averaged over about 0.1 eV.", "A label such as Cu1 counts that element's sites, in the structure's order.", "The formation energy is relative to fcc Ca, fcc Pd (ferromagnetic in r²SCAN, unlike the real metal; the moments lower that metal by about 10 meV per Pd atom), fcc Cu and diamond Ge.", "Our list of phases has no other structure of this formula, so none was compared."], "values": {"formation_energy_eV_per_atom": -0.384, "energy_above_hull_meV_per_atom": 73, "cohesive_energy_eV_per_atom": 3.93, "band_gap_eV": 0.0, "states_at_fermi_level_per_eV_per_atom": 0.38, "unenhanced_sommerfeld_coefficient_mJ_per_K2_per_mol_of_atoms": 0.89, "density_g_per_cm3": 6.37, "volume_Å3_per_atom": 17.16, "magnetic_order": "none", "dimensions_of_bonding": 3, "is_polar": false, "nearest_neighbours_Å": {"Cu–Ge": 2.36, "Pd–Cu": 2.5, "Ca–Cu": 3.12}, "neighbours": {"Ca": "8 Cu (4 at 3.12 and 4 at 3.25 Å), 6 Ge (4 at 3.13 and 2 at 3.30 Å) and 2 Pd at 3.30 Å [1 more Ge at 3.85 Å]", "Pd": "4 Cu at 2.50 Å, 4 Ge at 2.90 Å and 4 Ca at 3.30 Å [distorted cuboctahedron]", "Cu1 and Cu2": "4 Ge at 2.44 Å, 4 Cu at 2.90 Å and 4 Ca at 3.25 Å", "Cu3": "3 Ge (1 at 2.36 and 2 at 2.50 Å), 2 Pd at 2.50 Å and 4 Ca at 3.12 Å", "Ge1": "4 Cu at 2.50 Å, 4 Pd at 2.90 Å and 4 Ca at 3.30 Å [distorted cuboctahedron]", "Ge2": "5 Cu (1 at 2.36 and 4 at 2.44 Å) and 4 Ca at 3.13 Å"}, "shortest_distances_of_other_pairs_Å": {"Ge–Ge": 3.92}, "lowest_mixture_of_other_formulas": [{"formula": "CaCu2Ge2", "space_group": "I4/mmm", "share_of_atoms": 0.417, "formation_energy_eV_per_atom": -0.414, "structure_is_from": "the Materials Project"}, {"formula": "Ca5Pd6Ge6", "space_group": "Im-3m", "share_of_atoms": 0.283, "formation_energy_eV_per_atom": -0.825, "structure_is_from": "the Materials Project"}, {"formula": "Cu", "share_of_atoms": 0.2}, {"formula": "CaCuGe", "space_group": "Pnma", "share_of_atoms": 0.1, "formation_energy_eV_per_atom": -0.515, "structure_is_from": "the Materials Project"}], "energy_above_that_mixture_meV_per_atom": 73}, "structure": {"cell": {"a": 4.094, "c": 10.236}, "sites": [["Ca", "2g", 0, 0.5, 0.2532], ["Pd", "1a", 0, 0, 0], ["Cu", "1c", 0.5, 0.5, 0.5], ["Cu", "1d", 0, 0, 0.5], ["Cu", "2g", 0, 0.5, 0.8603], ["Ge", "1b", 0.5, 0.5, 0], ["Ge", "2g", 0, 0.5, 0.6293]], "relaxed_in": "r²SCAN", "before_relaxation": {"source": "a calculated one from the Alexandria database", "space_group": "P-4m2", "cell": {"a": 4.129, "c": 10.366}, "sites": [["Ca", "2g", 0, 0.5, 0.2548], ["Pd", "1a", 0, 0, 0], ["Cu", "1c", 0.5, 0.5, 0.5], ["Cu", "1d", 0, 0, 0.5], ["Cu", "2g", 0, 0.5, 0.8582], ["Ge", "1b", 0.5, 0.5, 0], ["Ge", "2g", 0, 0.5, 0.6288]]}}, "notes_on_the_results": {"notes": ["No lower state came from starting with parallel spins."]}, "run_times": {"relaxation_and_ground_state": ["The learned potential PET-MAD, first guess at the structure, which DFT may not use (10 atoms): 13 s on 4 vCPUs (Intel Xeon).", "r²SCAN single point, 5 runs (10 atoms): from 12 s (64 k-points, spin-polarised) to 27 s (486 k-points) on 4 vCPUs, summing to 88 s.", "r²SCAN relaxation, 2 runs (10 atoms, 5 steps): 11 s (256 k-points) and 12 s (486 k-points) on 16 vCPUs (AMD EPYC).", "r²SCAN single point with band energies (10 atoms, 256 k-points, bands at 148 k-points): 16 s on 16 vCPUs (AMD EPYC).", "Together these used 17 vCPU-minutes."]}}